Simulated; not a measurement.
{"formula": "Pt2Si", "space_group": "I4/mmm", "property": "relaxed structure and ground state", "method": {"name": "PBEsol", "program": "VASP 6.6.1", "in_general": "The crystal is relaxed with density functional theory in VASP, a plane-wave PAW code, using PBEsol, a GGA functional, with spin. DFT starts from a learned potential's guess (PET-MAD or PET-OMat) where that lies near the starting structure, and from the starting structure too where the guess goes far. A few collinear magnetic orders are tried wherever a moment survives, and the relaxation keeps the starting symmetry unless such an order lowers it. All this is at 0 K, for perfectly ordered crystals, without zero-point energy, spin–orbit coupling, a Hubbard U or long-range dispersion forces. VASP gives the energies, forces and stresses, and our own optimiser moves the atoms and the cell, with the stress corrected for the finite cutoff."}, "values": {"volume_Å3_per_atom": 15.29, "density_g_per_cm3": 15.14, "formation_energy_eV_per_atom": -0.751, "band_gap_eV": 0.0, "magnetic_order": "none"}, "structure": {"cell": {"a": 3.932, "c": 5.935}, "sites": [["Pt", "4d", 0, 0.5, 0.25], ["Si", "2a", 0, 0, 0]], "relaxed_in": "PBEsol", "starting_structure": "a measured one from the Crystallography Open Database", "before_relaxation": {"space_group": "I4/mmm", "cell": {"a": 3.948, "c": 5.963}, "sites": [["Pt", "4d", 0, 0.5, 0.25], ["Si", "2a", 0, 0, 0]]}}, "measured": ["Measured at an unlisted temperature: a = 3.948 Å and c = 5.963 Å (Zeitschrift für Metallkunde 69, 524, 1978; COD 1539010). The relaxed volume is 1.3% smaller."], "notes_on_the_results": {"notes": ["Relaxed Pt₂Si: space group I4/mmm, 3 atoms in the primitive cell, 15.29 Å³ per atom, 15.14 g/cm³", "Neighbours: Pt has 4 Si at 2.46 Å and 6 Pt (4 at 2.78 and 2 at 2.97 Å). Si has 8 Pt at 2.46 Å [cube]. The shortest Si–Si distance is 3.93 Å.", "Formation energy: −0.751 eV per atom, from fcc Pt (space group Fm-3m) and Si (space group Fd-3m).", "Magnetism: no moments. No lower state came from starting with parallel spins.", "Band gap (PBEsol): none, so it is a metal. The density of states at the Fermi level, averaged over about 0.1 eV, is 0.25 per eV per atom."]}, "run_times": {"this_calculation": ["VASP, PBEsol single point, 3 runs (3 atoms, light settings): from 7 s (8×8×8 k-mesh) to 13 s (5×5×5 k-mesh, spin-polarised) on 16 vCPUs, summing to 31 s.", "The learned potential PET-OMat, finite-difference Hessian to precondition DFT's relaxation, 2 runs (3 atoms): 8 to 9 s each on 4 vCPUs.", "VASP, PBEsol relaxation, 2 runs (3 atoms): 35 s (432 k-points, 5 steps) and 81 s (2,400 k-points, 4 steps) on 16 vCPUs (AMD EPYC).", "VASP, PBEsol single point with band energies (3 atoms, 10×10×10 k-mesh, bands at 219 k-points): 21 s on 16 vCPUs (AMD EPYC).", "Together these used 46 vCPU-minutes."]}}